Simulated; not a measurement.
{"formula": "Ca2Ga2Se2S3", "space_group": "P-3m1", "property": "one free layer's structure and bands, and the energy to peel it off the crystal", "method": {"name": "r²SCAN+rVV10, with HSE06 for the gap that is marked so", "program": "dft", "known_error": "In our tests its exfoliation energies lay within the wide scatter of measurements for three crystals and 35% under the one measurement for a fourth, the gaps of 11 monolayers were on average a fifth narrower than tunnelling spectra give on a substrate (which itself narrows them), and the ionisation energies of three dichalcogenides were within 0.15 eV of the usual values on a substrate, so that with the narrow gaps their affinities came out 0.4 to 0.6 eV too large, while wide-gap BN's ionisation energy was 1.5 eV too small. Those tests were all without HSE06."}, "notes": ["The layer's values leave out spin–orbit coupling.", "The shortest contact between the crystal's layers is Se–Se.", "The layer was relaxed with about 14 Å of vacuum between its images, keeping its symmetry, and wasn't tested for distortions or unstable vibrations. Its cell is converged to about 0.3% by its stress, with any steps made between relaxations in fixed cells.", "The space group and the ground state are the bulk crystal's, as are the sizes of the errors in the later notes, though their warnings about the method hold for the layer too.", "The remaining notes are on the crystal's structure and ground state.", "The gap in r²SCAN+rVV10 is typically 20 to 30% too narrow, by our tests."], "caution": "Some of these results are doubtful; see the notes after them.", "structure": {"free_layer": {"layer_group_in_its_standard_setting": "p-3m1", "cell": {"a": 3.933, "b": 3.933, "gamma": 120.0}, "columns": ["element", "x", "y", "height_Å"], "atoms": [["Ca", 0.3333, 0.6667, -1.667], ["Ca", 0.6667, 0.3333, 1.667], ["Ga", 0.6667, 0.3333, -5.388], ["Ga", 0.3333, 0.6667, 5.388], ["Se", 0.3333, 0.6667, -6.444], ["Se", 0.6667, 0.3333, 6.444], ["S", 0.6667, 0.3333, -3.21], ["S", 0.0, 0.0, 0.0], ["S", 0.3333, 0.6667, 3.21]], "relaxed_in": "r²SCAN+rVV10"}, "bulk_crystal": {"cell": {"a": 3.933, "c": 16.138}, "sites": [["Ca", "2d", "1/3", "2/3", 0.1033], ["Ga", "2d", "1/3", "2/3", 0.6662], ["Se", "2d", "1/3", "2/3", 0.3991], ["S", "1a", 0, 0, 0], ["S", "2d", "1/3", "2/3", 0.8012]], "relaxed_in": "r²SCAN+rVV10", "starting_structure": "a calculated one, made by putting other elements into a structure from the Materials Project or the Crystallography Open Database and relaxing it with the learned potential PET-OMat"}}, "values": {"exfoliation_energy_meV_per_Å2": 15.3, "exfoliation_energy_meV_per_atom": 23, "exfoliation_energy_from_a_better_stacking_meV_per_Å2": 15.6, "layer_band_gap_eV": 1.51, "layer_gap_is_direct": true, "layer_valence_top_at": "Γ", "layer_conduction_bottom_at": "Γ", "layer_band_gap_hse06_eV": 2.08, "layer_ionisation_energy_eV": 5.88, "layer_electron_affinity_eV": 4.37, "layer_magnetic_order": "none", "layer_thickness_between_outermost_nuclei_Å": 12.89, "layer_strain_when_freed_percent": 0.0, "layer_spacing_in_the_crystal_Å": 16.14, "shortest_contact_between_layers_Å": 3.97}, "ground_state": {"method": "r²SCAN+rVV10", "program": "dft", "energy_above_hull_meV_per_atom": 35, "magnetic_order": "none"}, "notes_on_the_results": {"notes": ["By an estimate from runs of rigid layers, the crystal would gain 0.3 meV/Å² by sliding its layers to another stacking.", "Where the edges lie is less sure than the gap, since other valleys may come close.", "In HSE06, by the DFT code, at the same positions and without spin–orbit coupling, the layer's gap is 2.08 eV, direct or nearly so. The crystal's gap in HSE06 is 1.87 eV."]}, "run_times": {"this_property": ["r²SCAN+rVV10 single point, 7 runs (9 atoms): from 8 s to 13 s (both of those: 72 k-points) on 4 vCPUs (AMD EPYC), summing to 67 s.", "r²SCAN+rVV10 relaxation in a fixed cell, 2 runs (9 atoms, 36 k-points, cell with vacuum): 13 s (4 steps) and 13 s (5 steps) on 4 vCPUs (AMD EPYC).", "r²SCAN+rVV10 single point with band energies, 2 runs (9 atoms, 36 k-points, cell with vacuum): 10 s (bands at 6 k-points) and 17 s (bands at 37 k-points) on 4 vCPUs (AMD EPYC).", "HSE06 single point, 2 runs (9 atoms): 10 s (98 k-points) and 13 s (36 k-points, cell with vacuum) on 16 vCPUs (AMD EPYC).", "Together these used 14 vCPU-minutes."]}}